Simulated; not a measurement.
{"material": "amorphous Si₅₇K₃₀P₁₃ oxide", "nominal_atomic_percent": {"K": 11.47, "O": 61.76, "P": 4.97, "Si": 21.8}, "how_its_cells_were_made": "The learned potential PET-MAD-S 1.6 cooled 6 melts of about 98 atoms (starting temperature 4100 to 4400 K) at 89 to 96 K/ps, with its pressure corrected to DFT's, to 45% of their starting temperature, and then to 300 K in a few ps. VASP, in r²SCAN+rVV10 without spin, then relaxed each glass's atoms and volume at 0 K. Springs kept the hot anions from pairing. So fast a quench leaves more disorder than a real glass has, and the composition may really crystallise or unmix.", "cell": "Number 2 of 6. One cell's values scatter about the glass's.", "atoms_in_the_cell": {"K": 11, "O": 60, "P": 5, "Si": 21}, "structure": {"method": "A learned potential's quench, last relaxed in r²SCAN+rVV10 by our DFT code.", "cubic_cell_side_angstrom": 11.583, "positions_angstrom": {"K": [[5.65, 5.18, 2.16], [0.22, 3.13, 9.45], [0.9, 10.69, 3.47], [5.81, 10.41, 2.08], [11.13, 3.29, 1.64], [8.56, 0.36, 1.54], [9.57, 7.39, 2.84], [8.23, 1.36, 9.64], [0.2, 4.67, 5.17], [1.37, 9.26, 0.09], [6.19, 4.7, 9.18]], "O": [[4.41, 9.24, 7.35], [1.91, 6.81, 11.11], [10.44, 1.72, 11.2], [0.44, 5.64, 2.42], [3.05, 0.06, 9.33], [6.08, 1.34, 1.47], [6.33, 4.02, 4.99], [3.98, 3.45, 4.03], [3.58, 7.32, 8.94], [8.32, 10.71, 6.08], [2.85, 6.25, 1.81], [4.97, 1.27, 10.73], [9.94, 10.69, 11.15], [0.59, 11.53, 10.17], [1.13, 8.65, 5.35], [2.32, 2.61, 2.1], [2.24, 4.44, 0.21], [10.32, 9.52, 4.79], [1.41, 9.67, 8.58], [4.29, 4.0, 6.67], [10.87, 8.63, 9.8], [0.21, 11.55, 1.23], [10.5, 3.63, 7.35], [7.8, 5.64, 3.5], [1.05, 0.69, 7.72], [6.18, 8.38, 5.6], [3.67, 8.51, 4.87], [7.97, 3.24, 7.72], [1.86, 2.86, 6.97], [8.23, 8.4, 7.24], [1.73, 2.18, 4.65], [9.48, 10.46, 8.52], [2.79, 0.34, 6.01], [3.7, 0.84, 3.61], [11.54, 0.89, 5.63], [9.27, 1.83, 6.09], [9.62, 0.32, 4.17], [5.0, 10.7, 5.17], [0.96, 7.06, 8.51], [10.56, 2.61, 4.01], [5.99, 7.23, 7.98], [10.68, 6.9, 5.12], [10.95, 8.67, 7.18], [4.51, 3.13, 0.75], [2.55, 4.92, 8.42], [8.9, 4.19, 5.53], [5.08, 1.72, 5.67], [8.05, 9.96, 3.41], [3.74, 2.62, 8.84], [6.83, 10.91, 11.16], [6.96, 10.43, 8.42], [5.44, 8.95, 9.89], [4.32, 5.84, 11.44], [7.39, 6.09, 6.17], [1.18, 8.11, 2.39], [2.12, 6.48, 4.08], [6.74, 2.99, 11.19], [2.49, 1.98, 11.07], [2.65, 6.74, 6.55], [8.19, 8.9, 10.16]], "P": [[5.71, 2.14, 0.28], [1.5, 6.67, 2.62], [9.14, 3.31, 6.8], [2.88, 5.93, 0.21], [10.29, 1.49, 4.93]], "Si": [[9.62, 9.66, 9.96], [4.81, 9.21, 5.78], [2.9, 3.03, 0.65], [2.9, 2.29, 3.58], [2.36, 7.62, 5.23], [1.49, 11.28, 8.88], [8.96, 10.41, 4.6], [6.99, 7.51, 6.72], [4.15, 0.48, 5.15], [0.25, 8.52, 8.49], [1.49, 1.38, 6.23], [4.97, 3.31, 5.34], [11.09, 8.31, 5.6], [6.81, 9.87, 10.01], [11.13, 0.3, 11.42], [2.43, 6.53, 8.15], [8.26, 10.02, 7.52], [3.1, 3.58, 7.69], [7.63, 5.05, 4.93], [3.56, 1.45, 9.95], [4.85, 8.23, 8.58]]}}, "density": {"method": "The volume that VASP's r²SCAN+rVV10 gave after the learned potential's quench.", "known_error": "It was 4% from the measured density (root mean square) in 45 oxide glasses and dense films.", "g_per_cm3": 2.28}, "thermal_conductivity": {"method": "Calculated by the harmonic theory of Allen and Feldman, in r²SCAN+rVV10 without spin, by our plane-wave PAW DFT code. That relaxed the cell's atoms again at its volume, to 0.003 eV/Å, and found its force constants by perturbation theory, at 500 eV and Γ. They were interpolated to 4×4×4 wavevectors, with the long-ranged forces of the Born charges. A mode's diffusivity sums its couplings to the others by the heat flux, and we gave that sum's delta function a Gaussian's standard deviation of 1.4 meV, which is four spacings of the lower half of the modes. The modes have Bose–Einstein statistics, and the structure is frozen at every temperature. Anharmonicity, the long free paths of sound waves, any electrons' heat and a film's interfaces are left out.", "known_error": "It usually reads low, and it failed its check on films. For about 55 bulk oxide glasses at room temperature, it gave a median 0.8 of the measured value, and 0.65 to 1.1 for eight in ten. About a quarter of those were measured as diffusivities, which we multiplied by our own heat capacities. For 19 oxide and nitride films the median was 0.8 too, but that range was 0.5 to 1.6, and it predicted the changes between one laboratory's films no better than assuming none. In–Zn and In–Ga–Zn oxides read 0.45 to 0.75, and no oxide of Hf or Zr could be checked. Other temperatures are nearly unchecked, and the cold values can be much lower still, as Si₃N₄'s was at 100 K.", "at_300_k_w_per_m_k": 0.571, "along_x_y_and_z_at_300_k_w_per_m_k": [0.567, 0.629, 0.517], "by_temperature_w_per_m_k": {"100 K": 0.33, "150 K": 0.422, "200 K": 0.487, "250 K": 0.534, "300 K": 0.571, "400 K": 0.624, "500 K": 0.658, "600 K": 0.681}}, "dielectric_response": {"method": "Perturbation theory in r²SCAN+rVV10 by our DFT code, on a shifted 2×2×2 mesh, with the ions' part from the harmonic modes at Γ. One soft mode can dominate that part in a cell.", "known_error": "These weren't themselves checked against measurements. In 356 oxide cells both constants were a median 2% above those of a method in VASP, whose static constant erred by about 25% against measured oxides. That one was 1.6 to 1.8 times too high for five of nine films with much La or Zr, and only 0.4 to 0.6 of the four highest measured constants, those of Nb₂O₅, SrTa₂O₆, LaLuO₃ and a bismuth borate.", "electronic_dielectric_constant": 2.16, "static_dielectric_constant": 5.08, "mean_born_charges_e": {"K": 1.17, "O": -1.56, "P": 3.19, "Si": 3.08}}, "run_times": ["r²SCAN+rVV10 relaxation, perturbation theory with a field and Allen–Feldman sums in our DFT code (97 atoms): 445 s on 16 vCPUs (AMD EPYC)."]}